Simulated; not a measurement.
{"formula": "Ag2TiF6", "space_group": "P4_2/mnm", "property": "point defect", "of": {"defect": "interstitial F"}, "method": {"name": "HSE06 supercell at one k-point, with the atoms held where r²SCAN left them after a search in PBEsol, and corrected for its size", "program": "VASP 6.6.1, with our DFT code for the band gap and the permittivities, and pydefect 0.10.1 for the correction", "known_error": "This sort of defect wasn't checked systematically, but donors' levels deeper than 0.1 eV were 0.3 eV from measured ones on average, and anion vacancies' 0.5 eV; it binds localised holes less deeply than our study in r²SCAN, by up to 2 eV in the widest gaps."}, "notes": ["Charges from +1 to −1 were calculated, in a supercell of 72 atoms whose images lie 10.4 Å apart. There, at one mean-value k-point, away from Γ, VASP relaxed nine defect structures with PBEsol, and then, with r²SCAN, the best at each charge that the defect held. A relaxation stops, often at its first step in the second functional, once it is predicted to gain under 4 meV more in the first or 8 meV in the second, and that gain is counted. One that runs out of steps may have up to 50 meV left. The size correction (after Kumagai and Oba) uses a static permittivity of 7.8 to 8.9 by axis.", "Each charge's spin was chosen at a k-point that splits degenerate levels, and in PBEsol unless another came close there, so a higher one may be the true one. Only its likeliest places were calculated, so a lower one may have been missed. Only the nearest neighbours are listed, so longer bonds may be left out.", "The remaining notes are on the crystal's structure and ground state.", "r²SCAN puts Cu's and Ag's filled d levels too high, so such a compound's gap is typically 1 to 2 eV too narrow, and can close."], "caution": "Some of these results are doubtful; see the notes after them.", "structure": {"cell": {"a": 5.188, "c": 10.321}, "sites": [["Ag", "4e", 0, 0, 0.3406], ["Ti", "2a", 0, 0, 0], ["F", "4f", 0.2548, 0.2548, 0], ["F", "8j", 0.3226, 0.3226, 0.3683]], "relaxed_in": "r²SCAN", "starting_structure": "a calculated one from the Alexandria database"}, "values": {"host_band_gap_eV": 4.22, "stable_charges": [0, -1], "further_charges_may_be_stable": true, "transition_levels": [{"charges": "0/-1", "above_valence_band_eV": 0.83, "below_conduction_band_eV": 3.39}]}, "ground_state": {"method": "r²SCAN", "program": "our DFT code", "energy_above_hull_meV_per_atom": 11, "magnetic_order": "none"}, "notes_on_the_results": {"notes": ["VASP then ran HSE06 on three of the defect's structures and on the perfect cell, with the atoms held. Those are the states that were stable in r²SCAN or might become so, and the hybrid hasn't tested any other charge. The valence-band top is the perfect cell's highest level, moved by r²SCAN's step from its k-point to the true top, and the gap of 4.2 eV is HSE06's by our DFT code.", "As the Fermi level rises through the gap, the defect's charge goes from 0 to −1. (0/−1) lies 0.83 eV above the valence-band top and 3.39 eV below the conduction-band bottom. No positive state was found to be stable in the gap (but no starting structure put a second hole into the first one's distortion).", "Counting from the valence-band top, the study from r²SCAN's energies, in the same gap, has (0/−1) at 1.64 eV. That study's energy at a charge of 0 isn't plain r²SCAN's, whose self-interaction tends to spread a carrier. The trapped hole's energy is taken from its orbital, as calculated in the same structure without that carrier.", "At a charge of −1, it has 4 Ag at 2.38 Å and 4 F at 2.78 Å. At a charge of 0, with one unpaired electron and 81% of the atoms' spin on one Ag and one F, it has 3 Ag at 2.06 to 2.52 Å.", "With self-interaction taken out, the study in r²SCAN traps a hole 1.64 eV from the valence-band top, at a charge of 0. Methods can differ by half an eV or more on such a carrier, even on one structure.", "HSE06 often makes so wide a gap too narrow, by a few tenths of an eV or, in the widest, by over 2 eV, so levels may lie further from one edge or both than is given, and one just inside the true gap may be missed.", "The remaining notes are on the crystal's structure and ground state.", "The crystal lies 11 meV per atom above another structure of this formula, one built by analogy with a form of Li₂HfF₆, in space group P-31m."]}, "run_times": {"this_property": ["Our DFT code, r²SCAN single point, 2 runs (18 atoms): 8 s (36 k-points) and 12 s (150 k-points) on 4 vCPUs (Intel Xeon).", "Our DFT code, HSE06 single point with band energies (18 atoms, 75 k-points, bands at 1 k-point): 80 s on 16 vCPUs (Intel Xeon).", "Our DFT code, r²SCAN single point with band energies (18 atoms, 64 k-points, bands at 4 k-points): 11 s on 4 vCPUs (Intel Xeon).", "Our DFT code, r²SCAN DFPT Γ-point phonons, permittivity and Born charges with their ground state (18 atoms, 64 k-points, further k-points of its own for the field's response): 52 s on 16 vCPUs (AMD EPYC).", "pydefect, finite-size charge corrections, 17 runs: 2 to 4 s each on 4 vCPUs (AMD EPYC), summing to 49 s.", "Its runs, timed or not, include those on the perfect crystal, and the semilocal search for the defect's structures."]}}